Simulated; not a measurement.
{"fragment": "NH2", "formula": "H2N", "face": "Al₃Ta(110)", "about": "Part of a network of reactions for the thermal atomic layer deposition of Al3Ta on itself. The slab was cut from the crystal at rev-vdW-DF2's lattice (a = 3.846, c = 8.550 Å), and is 8.1 Å thick, with its lowest 57% of atoms held and Al outermost. In rev-vdW-DF2 it had the lowest surface energy of 23 endings of 9 low-index faces that aren't polar, each in its smallest cell, at chemical potentials midway between those of the film's equilibria with its two neighbouring solids. In rev-vdW-DF2's tests of this slab with Cl, CO and an adatom, a finer k-mesh than the energies' moved an energy of adsorption by up to 0.01 eV (0.7%), a wider cell (where the site was the same) by 0.01 eV (0.6%), and more held layers by 0.04 eV (2.3%), where the percentages are of those energies' mean size.", "method": "Plane-wave PAW DFT. rev-vdW-DF2 made the structures and vibrations, from starts that learned potentials proposed, and r²SCAN+rVV10, optB88-vdW and RPBE are single points on those structures. optB88-vdW is close kin to rev-vdW-DF2, so their agreement shows little, and RPBE has no dispersion, so it binds large fragments too weakly. A star marks what is adsorbed. Each fragment is alone in its cell on a clean face, where a film that grows is crowded and rough. Energies are electronic, with no zero-point energy unless they say so. The slab is Al66Ta18, with its lowest 48 atoms held, in a cell of 1.40 nm² by 25 Å, with a dipole correction. Its k-mesh is 2×2 shifted for structures and 3×3 for energies, which are extrapolated from a Gaussian smearing of 0.2 eV. Each energy had a search for lower electronic states. rev-vdW-DF2's also tested for a magnet, and the other methods have spin only where it found one. Free molecules and solids were relaxed in rev-vdW-DF2 too, in cells and meshes of their own, and each method has one cutoff for them and the slab. Atoms count as bonded within 1.22 times the sum of their covalent radii plus 0.1 Å, and hollows of different stacking aren't told apart. Wavenumbers are with the slab held still, so by the reduced mass the stretch of a bond to one of its atoms is too low, by up to about half where that atom is much the lighter.", "search": "The learned potential PET-MAD relaxed 32 starts, which were made by docking it at random sites. It then tried 16 changes to the lowest. Another learned potential relaxed 96 more starts. DFT relaxed 2 of the proposed structures.", "known_errors": ["Against 9 binding energies of H, O and small molecules on Ru, Rh and Ir, derived from measurements, the mean absolute error was 0.33 eV (29% of the mean size) in rev-vdW-DF2, 0.49 (43%) in r²SCAN+rVV10, 0.33 (29%) in optB88-vdW and 0.29 (25%) in RPBE. In rev-vdW-DF2, all of them were too strong. RPBE's error is mostly that of NH₃ and two alkanes, which it binds too weakly or not at all. In rev-vdW-DF2, 7 differences between them of over 0.2 eV (0.61 on average) were 25% off, and 100% had the right sign. So rev-vdW-DF2 missed our pass mark (0.2 eV and 25%, with differences under 50% off and 85% right in sign). Trends between faces are barely tested. No measured case had a halogen, a precursor or a large ligand, or was on Mo or a compound.", "A random 75 early fragments were searched again, about three times as hard and from another seed. In rev-vdW-DF2 that found a state over 0.1 eV lower (3% of a mean formation energy) in 6 of them, by at most 0.8 eV. The larger ones among them had had about 50 to 65 starts on PET-MAD, where later ones have 112."], "formation_energy_eV": {"reaction": "NH3(g) → NH2* + 0.5 H2(g)", "rev-vdW-DF2": -1.2, "r²SCAN+rVV10": -1.26, "optB88-vdW": -1.26, "RPBE": -0.84, "range": "0.42 eV, 37% of their mean size (0.06 eV without RPBE)", "signs": "agree"}, "in_rev-vdW-DF2": {"bonded": "N to 2 Al", "bonds_to_the_slab_Å": {"N1–Al(s)": [1.99, 1.99]}, "own_bonds_Å": {"N1–H2": 1.03, "N1–H3": 1.03}, "bader_charge_e": -0.89, "bader_charges_e": {"N1": -1.6, "H2": 0.36, "H3": 0.35}, "work_function_eV": {"clean": 4.01, "with_it": 3.76}, "largest_move_of_a_slab_atom_Å": 0.1, "wavenumbers_cm-1": "145 316 437 584 767 791 1494 3307 3402", "structure_Å": "N1 0.00 0.00 1.53; H2 0.00 0.81 2.16; H3 0.00 -0.85 2.12; Al(s) 1.37 0.16 0.10; Al(s) -1.37 0.16 0.10"}, "run_times": ["a search for a fragment's poses with the learned potential PET-MAD (87 atoms): 96 s on 16 vCPUs (AMD EPYC).", "relaxations with a learned potential, and not DFT (87 atoms): 15 s on one shared H100.", "rev-vdW-DF2 relaxation of a slab, 3 runs (84 to 87 atoms): 35 to 133 s each on 16 vCPUs (AMD EPYC).", "rev-vdW-DF2 single point on a slab, with a search for lower electronic states, 3 runs (84 to 87 atoms): 18 to 1,028 s each on 16 vCPUs (AMD EPYC, Intel Xeon).", "r²SCAN+rVV10 single point on a slab, with a search for lower electronic states, 2 runs (84 to 87 atoms): 118 to 126 s each on 16 vCPUs (AMD EPYC).", "optB88-vdW single point on a slab, with a search for lower electronic states, 2 runs (84 to 87 atoms): 29 to 43 s each on 16 vCPUs (AMD EPYC).", "RPBE single point on a slab, with a search for lower electronic states, 2 runs (84 to 87 atoms): 28 to 42 s each on 16 vCPUs (AMD EPYC).", "rev-vdW-DF2 force constants of an adsorbate by finite differences in the DFT code (87 atoms): 217 s on 16 vCPUs (AMD EPYC)."]}